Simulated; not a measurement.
{"material": "amorphous SiO₂/largely crystalline HfO₂ with an oxide layer of Y, at 10.9×10¹⁴ cations/cm²", "family": "thinner and thicker dipole layers between amorphous silica and largely crystalline hafnia", "design": {"dopant": "Y", "codopant": null, "share": 50, "cations": 12}, "added_cations_1e14_per_cm2": {"Y": 10.88}, "method": "Learned potentials made this structure. NEP89 quenched the two films, and PET-MAD relaxed them, and then, with every mass set to 25 u, melted the middle of the stack at 5000 K, held it at 3200 K for 4.5 ps, cooled it to 1400 K in 9 ps and then to 100 K, and relaxed it. r²SCAN at 500 eV (PAW, Γ point, dipole correction) then relaxed it for up to 12 steps, towards 0.12 eV/Å. Atoms tagged 0 stayed where the potentials put them, and those tagged 2 moved as one body. The undoped stacks' and crystalline oxides' values were calculated beforehand in the DFT code, with the same PAW files. A threshold shift is the vacuum step of a blank, which is the same stack with a layer of HfO₂, less this stack's. The blank's layer has as many cations as this one. What HSE06 adds to the blank is taken from a blank with eight. No cell was tested for whether bonds still join the silica to the hafnia.", "check_against_measurements": "At this dose the method failed its check. With La, Al and Y, mean shifts from the blank were 0.37 V off, where predicting no shift gives 0.29, though the three came out in the measured order. From the stack with no layer, which wasn't the check's zero, they were 0.20 V off. The measured values were interpolated or scaled from other doses, and the other elements and quantities are unchecked at this one. Measured with Y alone, in other stacks: −0.14 V for 0.1 nm of its oxide, and −0.22 V for 0.7 nm (Zheng et al., IEEE Transactions on Electron Devices, 2022).", "limits": "There is no silicon channel, gate metal or fixed charge, and the layer was put at the interface by hand. The potentials have no explicit long-range electrostatics. PET-MAD's energies favour large dipoles more than r²SCAN's do, so it probably exaggerates differences between layers. The slab's free faces can set its gap. The melt's height is fixed by an assumed volume for each oxide, which the added thickness mostly repeats.", "note": "This is one small glass. Its step scatters from glass to glass by 0.6 to 1.2 V, depending on the layer, so only the mean of many is a prediction. A state's shares are as the DFT code divides it among the atoms, and another division would give other shares.", "zero_of_the_shifts": "The blank only adds HfO₂ to HfO₂, which should shift nothing, yet its vacuum step lies 0.41 ± 0.05 V from that of the stack with no layer, for an unknown cause. So the zero of these shifts is unsure by about that much, and those from the blank were mostly more negative than the measured ones.", "threshold_shift_of_all_cells_V": {"mean": -0.667, "standard_error": 0.079, "cells": 128, "mean_from_the_stack_with_no_layer": -0.257}, "r2SCAN": {"vacuum_step_hafnia_less_silica_eV": -1.525, "slab_gap_eV": 3.791, "highest_filled_state_shares": {"O": 0.94, "Si": 0.01, "Hf": 0.01, "Y": 0.05}, "lowest_empty_state_shares": {"O": 0.44, "Si": 0.0, "Hf": 0.52, "Y": 0.04}, "threshold_shift_V": 0.289, "largest_force_left_eV_per_angstrom": 1.075, "dopants": {"Y": {"effective_coordination_number": 5.09, "oxygen_bond_angstrom": 2.256, "share_of_its_oxygens_on_Si": 0.35, "share_of_its_oxygens_on_Hf": 0.44}}, "Si_O_Si_bridges": 42, "oxygens_on_one_Si": 12, "O_O_bonds": 0}, "structure_from_the_learned_potentials": {"cell_angstrom": [10.5, 10.5, 31.0], "elements": "O Si O O Si Si O O O O O Si O Si O Si O O Si O O O O Si Si O Si O Si O Si O O O Si Si O O Si O O O Si O Si O Si Si Si O O O Si Si O O O Si O O O O O O O Si O O O O O O O O O Hf Hf O O O O O O O O Hf O O O O O O O Hf O O O O O O Hf Hf O O O O Hf O Hf Hf O O O Hf Hf O O O O Hf O O O Hf O Hf O O O Hf Hf Hf O Hf O Hf O Hf Hf Hf Hf O O Hf Y O O O Y O Y Y O O O O O Y O Y Y Y O Y O O Y O O O O Y Y O", "tags": "100000110010011000101101101111001010101110010001001100001110001000001010212211122222122112221212211112211111122111121221112122222222221111221111111111111111111111111111111111", "positions_angstrom": [[8.38, 9.396, 9.862], [5.124, 1.172, 6.456], [5.323, 3.706, 8.794], [8.865, 1.651, 6.159], [7.66, 2.62, 6.678], [10.136, 1.412, 7.129], [4.508, 4.723, 17.045], [6.138, 2.188, 10.634], [8.237, 4.099, 6.426], [4.528, 6.225, 8.8], [10.248, 8.731, 12.662], [8.641, 9.618, 8.286], [7.549, 8.554, 5.434], [6.193, 3.276, 11.924], [4.844, 4.185, 12.044], [0.167, 6.698, 8.82], [8.772, 8.165, 7.584], [3.753, 8.69, 9.261], [3.246, 10.175, 9.618], [9.89, 0.076, 8.008], [3.095, 2.264, 11.86], [6.312, 2.284, 13.184], [0.75, 8.021, 8.024], [9.869, 7.423, 11.772], [1.809, 1.285, 11.474], [2.434, 0.303, 8.32], [7.381, 8.563, 10.874], [8.255, 7.358, 11.575], [3.298, 3.893, 11.642], [3.156, 4.318, 10.1], [5.025, 7.752, 8.845], [9.002, 6.321, 5.616], [7.442, 4.255, 11.604], [10.246, 2.674, 8.158], [8.958, 3.656, 11.582], [6.013, 2.256, 8.991], [9.458, 3.641, 13.087], [3.163, 4.462, 7.397], [10.221, 2.779, 9.782], [2.167, 4.606, 12.586], [6.916, 9.484, 12.095], [3.552, 1.296, 6.076], [1.809, 5.321, 7.095], [1.086, 0.997, 12.878], [9.44, 5.14, 6.644], [1.423, 5.681, 8.648], [2.34, 0.419, 6.71], [1.313, 5.809, 13.405], [8.935, 7.883, 5.976], [7.305, 10.165, 7.562], [2.146, 10.266, 10.911], [0.763, 5.043, 14.711], [4.047, 4.688, 8.789], [1.264, 8.144, 6.475], [5.156, 1.198, 8.094], [0.493, 4.634, 6.374], [6.183, 7.932, 9.971], [5.996, 5.426, 16.819], [10.0, 4.288, 10.432], [9.471, 5.82, 8.121], [0.996, 1.225, 6.304], [10.416, 8.448, 5.571], [10.372, 6.146, 12.644], [2.024, 6.709, 6.228], [6.22, 2.295, 5.966], [6.49, 9.203, 6.513], [7.465, 2.416, 8.282], [5.609, 8.139, 7.369], [0.001, 7.274, 10.3], [2.268, 9.375, 6.188], [1.089, 2.1, 10.296], [5.518, 10.246, 5.779], [4.409, 4.976, 25.516], [5.788, 6.762, 20.121], [6.894, 10.225, 23.748], [8.368, 3.226, 25.135], [9.462, 6.809, 21.377], [3.062, 4.988, 21.485], [8.309, 5.185, 21.26], [1.644, 3.222, 23.749], [4.411, 8.474, 25.512], [6.891, 3.226, 23.752], [9.616, 3.234, 23.548], [4.412, 1.475, 25.513], [7.239, 1.704, 17.901], [5.779, 4.976, 24.042], [4.369, 10.227, 23.555], [1.859, 4.964, 17.955], [1.084, 8.241, 17.96], [1.644, 6.722, 23.751], [1.969, 1.47, 25.563], [9.664, 1.478, 25.501], [8.25, 8.434, 21.878], [0.53, 4.973, 24.034], [8.385, 7.497, 19.561], [7.223, 8.477, 25.563], [1.968, 4.97, 25.564], [3.005, 6.804, 19.598], [3.036, 8.39, 21.646], [5.533, 1.448, 21.799], [9.531, 3.42, 21.415], [0.533, 8.471, 24.032], [4.365, 6.728, 23.557], [5.533, 4.867, 21.868], [7.964, 10.464, 20.312], [10.389, 1.502, 21.792], [6.659, 1.44, 19.707], [5.471, 6.978, 16.644], [6.858, 8.582, 20.385], [0.534, 1.472, 24.031], [7.224, 1.474, 25.562], [5.524, 10.107, 19.785], [7.866, 2.893, 20.483], [9.51, 10.079, 21.469], [4.131, 3.117, 21.388], [1.969, 8.474, 25.563], [2.807, 10.039, 19.741], [6.893, 6.725, 23.753], [1.646, 10.223, 23.746], [1.693, 4.958, 19.967], [0.342, 8.422, 21.881], [5.529, 8.544, 21.938], [9.662, 4.978, 25.508], [6.681, 4.791, 20.101], [9.664, 8.474, 25.503], [8.37, 6.724, 25.136], [4.364, 3.231, 23.557], [9.616, 6.726, 23.547], [7.222, 4.975, 25.566], [3.114, 3.221, 25.142], [8.37, 10.224, 25.133], [5.781, 1.475, 24.041], [9.62, 10.226, 23.547], [3.116, 10.222, 25.139], [5.402, 3.179, 19.747], [1.62, 9.894, 17.022], [2.992, 1.405, 21.667], [4.224, 6.705, 21.418], [3.116, 6.721, 25.142], [5.782, 8.476, 24.041], [4.149, 10.213, 21.37], [8.958, 7.453, 15.642], [0.308, 5.003, 21.878], [1.622, 8.43, 20.148], [0.25, 3.374, 17.358], [4.478, 0.341, 10.347], [9.591, 5.148, 17.099], [0.612, 9.82, 15.3], [5.113, 9.885, 15.667], [9.027, 2.186, 10.764], [1.904, 9.307, 13.43], [3.305, 6.674, 17.376], [6.875, 5.205, 18.187], [9.427, 2.793, 15.633], [4.906, 1.422, 16.299], [0.188, 3.415, 19.733], [1.916, 2.861, 15.929], [8.977, 5.192, 15.032], [2.14, 7.16, 13.601], [1.488, 1.362, 20.064], [9.619, 7.083, 17.815], [7.126, 2.137, 15.806], [0.217, 9.973, 19.908], [8.982, 9.24, 14.521], [3.304, 9.008, 16.595], [6.857, 4.631, 15.656], [5.371, 0.439, 12.264], [4.027, 9.997, 13.76], [7.259, 10.445, 15.158], [2.828, 3.148, 19.701], [1.515, 1.214, 17.861], [0.676, 2.771, 14.222], [3.516, 2.807, 17.337], [0.358, 6.64, 19.887]]}, "structure_after_r2SCAN": {"cell_angstrom": [10.5, 10.5, 31.0], "elements": "O Si O O Si Si O O O O O Si O Si O Si O O Si O O O O Si Si O Si O Si O Si O O O Si Si O O Si O O O Si O Si O Si Si Si O O O Si Si O O O Si O O O O O O O Si O O O O O O O O O Hf Hf O O O O O O O O Hf O O O O O O O Hf O O O O O O Hf Hf O O O O Hf O Hf Hf O O O Hf Hf O O O O Hf O O O Hf O Hf O O O Hf Hf Hf O Hf O Hf O Hf Hf Hf Hf O O Hf Y O O O Y O Y Y O O O O O Y O Y Y Y O Y O O Y O O O O Y Y O", "tags": "100000110010011000101101101111001010101110010001001100001110001000001010212211122222122112221212211112211111122111121221112122222222221111221111111111111111111111111111111111", "positions_angstrom": [[8.404, 9.364, 9.858], [5.124, 1.172, 6.456], [5.323, 3.706, 8.794], [8.865, 1.651, 6.159], [7.66, 2.62, 6.678], [10.136, 1.412, 7.129], [4.003, 4.653, 16.29], [6.076, 2.14, 10.614], [8.237, 4.099, 6.426], [4.528, 6.225, 8.8], [10.208, 8.747, 12.635], [8.641, 9.618, 8.286], [7.549, 8.554, 5.434], [6.068, 3.276, 11.838], [4.731, 4.151, 12.05], [0.167, 6.698, 8.82], [8.772, 8.165, 7.584], [3.753, 8.69, 9.261], [3.242, 10.17, 9.624], [9.89, 0.076, 8.008], [2.956, 2.262, 11.882], [6.268, 2.309, 13.103], [0.75, 8.021, 8.024], [9.922, 7.435, 11.752], [1.757, 1.189, 11.461], [2.434, 0.303, 8.32], [7.429, 8.478, 10.828], [8.301, 7.28, 11.545], [3.187, 3.881, 11.645], [3.127, 4.292, 10.084], [5.025, 7.752, 8.845], [9.002, 6.321, 5.616], [7.23, 4.308, 11.36], [10.246, 2.674, 8.158], [8.75, 3.745, 11.352], [6.013, 2.256, 8.991], [9.207, 3.817, 12.856], [3.163, 4.462, 7.397], [10.167, 2.782, 9.765], [2.144, 4.694, 12.604], [6.969, 9.398, 12.047], [3.552, 1.296, 6.076], [1.809, 5.321, 7.095], [1.0, 0.821, 12.826], [9.44, 5.14, 6.644], [1.423, 5.681, 8.648], [2.34, 0.419, 6.71], [1.191, 5.692, 13.557], [8.935, 7.883, 5.976], [7.305, 10.165, 7.562], [2.076, 10.244, 10.795], [0.423, 4.824, 14.674], [4.047, 4.688, 8.789], [1.264, 8.144, 6.475], [5.156, 1.198, 8.094], [0.493, 4.634, 6.374], [6.202, 7.881, 9.964], [5.462, 5.424, 16.223], [9.88, 4.327, 10.293], [9.471, 5.82, 8.121], [0.996, 1.225, 6.304], [10.416, 8.448, 5.571], [10.45, 6.174, 12.598], [2.024, 6.709, 6.228], [6.22, 2.295, 5.966], [6.49, 9.203, 6.513], [7.465, 2.416, 8.282], [5.609, 8.139, 7.369], [0.026, 7.292, 10.281], [2.268, 9.375, 6.188], [0.976, 2.108, 10.385], [5.518, 10.246, 5.779], [4.051, 4.747, 24.908], [5.476, 6.546, 19.59], [6.536, 9.996, 23.14], [8.011, 2.997, 24.527], [9.09, 6.6, 20.79], [2.714, 4.785, 20.991], [7.953, 4.983, 20.616], [1.286, 2.993, 23.142], [4.053, 8.245, 24.905], [6.533, 2.998, 23.145], [9.258, 3.005, 22.94], [4.054, 1.246, 24.905], [7.128, 1.371, 17.412], [5.421, 4.747, 23.435], [4.011, 9.998, 22.948], [1.5, 4.72, 17.467], [0.892, 7.906, 17.409], [1.286, 6.493, 23.144], [1.611, 1.241, 24.955], [9.306, 1.249, 24.894], [7.903, 8.223, 21.312], [0.172, 4.744, 23.427], [8.031, 7.335, 18.994], [6.865, 8.248, 24.956], [1.61, 4.741, 24.957], [2.643, 6.544, 19.066], [2.704, 8.197, 21.046], [5.184, 1.211, 21.195], [9.111, 3.223, 20.831], [0.176, 8.242, 23.424], [4.007, 6.499, 22.949], [5.192, 4.61, 21.249], [7.567, 10.266, 19.81], [9.99, 1.259, 21.197], [6.291, 1.212, 19.097], [4.882, 6.984, 16.186], [6.503, 8.378, 19.816], [0.176, 1.243, 23.424], [6.866, 1.246, 24.955], [5.149, 9.867, 19.126], [7.462, 2.697, 19.889], [9.175, 9.847, 20.828], [3.802, 2.901, 20.816], [1.611, 8.245, 24.955], [2.398, 9.862, 19.114], [6.535, 6.496, 23.145], [1.288, 9.994, 23.139], [1.336, 4.776, 19.488], [0.003, 8.236, 21.25], [5.174, 8.356, 21.34], [9.304, 4.749, 24.901], [6.304, 4.557, 19.478], [9.306, 8.245, 24.896], [8.012, 6.495, 24.528], [4.006, 3.002, 22.95], [9.259, 6.498, 22.94], [6.864, 4.746, 24.958], [2.756, 2.992, 24.534], [8.012, 9.995, 24.525], [5.423, 1.246, 23.433], [9.262, 9.997, 22.94], [2.758, 9.993, 24.531], [5.015, 2.937, 19.112], [0.972, 9.892, 16.893], [2.659, 1.177, 21.127], [3.877, 6.49, 20.816], [2.758, 6.492, 24.534], [5.424, 8.247, 23.433], [3.794, 10.002, 20.76], [8.484, 7.346, 15.196], [-0.065, 4.794, 21.302], [1.308, 8.163, 19.555], [-0.169, 3.256, 16.889], [4.472, 0.298, 10.402], [9.107, 5.039, 16.75], [-0.11, 9.858, 15.264], [4.759, 9.784, 15.604], [8.905, 2.22, 10.679], [1.733, 9.304, 13.771], [2.644, 6.448, 16.559], [6.276, 5.03, 17.583], [8.976, 2.646, 15.23], [4.618, 1.365, 16.133], [-0.194, 3.232, 19.228], [1.557, 2.619, 15.469], [8.55, 5.136, 14.659], [1.926, 6.985, 14.292], [1.11, 1.232, 19.604], [9.282, 6.991, 17.283], [6.75, 2.088, 15.425], [-0.164, 9.73, 19.133], [8.528, 9.209, 14.177], [2.558, 9.384, 15.884], [6.405, 4.765, 15.07], [5.36, 0.337, 12.349], [3.909, 9.826, 13.596], [6.718, 10.428, 14.686], [2.455, 2.978, 19.236], [1.036, 1.275, 17.479], [0.25, 2.594, 13.883], [3.098, 2.749, 16.904], [-0.005, 6.437, 19.328]]}, "run_times": ["melt and quench of 2 cells with the learned potential PET-MAD, 64 runs (174 atoms): 2,222 to 5,512 s each on 4 vCPUs (AMD EPYC, Intel Xeon).", "r²SCAN relaxation, 128 runs (174 atoms): 111 to 937 s each on 16 vCPUs (AMD EPYC, Intel Xeon).", "HSE06 single point, 4 runs (174 atoms): 446 to 554 s each on 16 vCPUs (AMD EPYC)."]}